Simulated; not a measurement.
{"formula": "CaZn(SO4)2", "space_group": "C2/m", "property": "Seebeck coefficient against doping and temperature", "of": {"carriers": "holes"}, "method": {"name": "Boltzmann equation at a constant relaxation time, on HSE06's bands with spin–orbit coupling, as our own script fitted them to its levels and r²SCAN's", "program": "The DFT code and BoltzTraP2 26.3.1", "known_error": "In our only tests with gaps over 1 eV in r²SCAN, on three oxides and TiCoSb, whose gaps reach 2.2 eV, it fell short of all 14 measured coefficients, typically by a third."}, "notes": ["BoltzTraP2 interpolated the bands from 299 k-points that symmetry leaves distinct, and misses further points near the edges by about 2 meV.", "Each mass is that of one parabolic band with as many holes and the same conductivity or Seebeck coefficient.", "The values without an axis are for grains of all orientations side by side. In so low a symmetry the axes are the conductivity's principal ones, which are found anew at each doping and temperature.", "While one sign of carrier conducts, the coefficient depends on how the relaxation time changes with energy, and not on its length. The second set of values has scattering in proportion to the density of states, which in doped crystals missed measurements by more, nearly always falling short, and sometimes had the wrong sign.", "Doping only moves the Fermi level in the static crystal's bands, which is crude at 10²¹ per cm³. Phonon drag and polarons are left out, and whether the crystal can be so doped or so heated isn't calculated.", "The remaining notes are on the crystal's structure and ground state.", "The gap in r²SCAN is typically 20 to 30% too narrow, by our tests."], "caution": "Some of these results are doubtful; see the notes after them.", "values": {"net_doping_per_cm3": [1e+18, 1e+19, 1e+20, 1e+21], "seebeck_coefficient_microvolt_per_K": {"300 K": [648, 450, 258, 120], "600 K": [780, 581, 386, 208], "900 K": [841, 643, 446, 254]}, "seebeck_coefficient_with_scattering_by_density_of_states_microvolt_per_K": {"300 K": [580, 382, 188, 29], "600 K": [683, 485, 288, 111], "900 K": [754, 556, 358, 172]}, "seebeck_coefficient_by_axis_microvolt_per_K": {"best conducting": {"300 K": [650, 452, 261, 119], "600 K": [779, 580, 385, 206], "900 K": [842, 643, 446, 254]}, "second": {"300 K": [636, 439, 247, 116], "600 K": [778, 580, 385, 214], "900 K": [845, 646, 449, 258]}, "third": {"300 K": [687, 489, 295, 135], "600 K": [788, 589, 391, 198], "900 K": [829, 630, 432, 238]}}, "conductivity_over_relaxation_time_1e18_per_ohm_m_s": {"300 K": [0.011, 0.11, 1.0, 8.2], "600 K": [0.0076, 0.076, 0.75, 6.7], "900 K": [0.0059, 0.059, 0.59, 5.5]}, "conductivity_over_relaxation_time_by_axis_1e18_per_ohm_m_s": {"best conducting": {"300 K": [0.017, 0.17, 1.7, 13], "600 K": [0.012, 0.12, 1.2, 11], "900 K": [0.0096, 0.095, 0.95, 8.9]}, "second": {"300 K": [0.012, 0.12, 1.2, 8.4], "600 K": [0.0081, 0.081, 0.79, 7.1], "900 K": [0.0063, 0.063, 0.63, 6.0]}, "third": {"300 K": [0.0027, 0.027, 0.27, 2.6], "600 K": [0.0024, 0.024, 0.24, 2.1], "900 K": [0.0018, 0.018, 0.18, 1.7]}}, "fermi_level_below_the_valence_band_top_eV": {"300 K": [-0.13, -0.07, -0.01, 0.08], "600 K": [-0.34, -0.22, -0.1, 0.04], "900 K": [-0.57, -0.39, -0.21, -0.03]}, "conductivity_mass_in_electron_masses": {"300 K": [2.6, 2.6, 2.7, 3.5], "600 K": [3.7, 3.7, 3.8, 4.2], "900 K": [4.8, 4.8, 4.8, 5.1]}, "seebeck_mass_in_electron_masses": {"300 K": [3.3, 3.3, 3.4, 4.5], "600 K": [4.6, 4.6, 4.6, 5.1], "900 K": [4.9, 4.9, 4.9, 5.0]}, "highest_power_factor_over_relaxation_time_1e10_W_per_m_K2_s": {"300 K": 12, "600 K": 29, "900 K": 36}, "doping_at_that_power_factor_per_cm3": {"300 K": 1e+21, "600 K": 1e+21, "900 K": 1e+21}, "seebeck_coefficient_at_that_power_factor_microvolt_per_K": {"300 K": 120, "600 K": 208, "900 K": 254}, "gap_of_these_bands_eV": 7.09}, "structure": {"cell": {"a": 7.987, "b": 5.249, "c": 7.062, "beta": 92.79}, "sites": [["Ca", "2a", 0, 0, 0], ["Zn", "2c", 0, 0, 0.5], ["S", "4i", 0.3626, 0, 0.7288], ["O", "4i", 0.2468, 0, 0.5628], ["O", "4i", 0.2806, 0, 0.9106], ["O", "8j", 0.0287, 0.2682, 0.276]], "relaxed_in": "r²SCAN", "starting_structure": "a calculated one, made by putting other elements into a structure from the Materials Project or the Crystallography Open Database and relaxing it with the learned potential PET-OMat"}, "ground_state": {"method": "r²SCAN", "program": "dft", "energy_above_hull_meV_per_atom": 16, "magnetic_order": "none"}, "notes_on_the_results": {"notes": ["The bands are r²SCAN's, corrected by a fit to HSE06's own levels at 50 k-points. Near the edges the fit misses a point that is left out of it by about 3 meV, on average.", "The bands have a gap of 7.09 eV, against a gap of 5.78 eV in r²SCAN with spin–orbit coupling.", "Within 0.3 eV of their top, the valence bands have maxima at the zone-boundary point k = (1, 0, 0) (one valley), at the zone-boundary point k = (0, 0, 0.5) (one valley, 0.09 eV lower), at the zone-boundary point k = (0, 0, 0.5) (one valley, 0.16 eV lower), at the zone-boundary point k = (1, 0, −0.5) (one valley, 0.19 eV lower) and further off at other points. Here k is in the reciprocal axes of the conventional cell. Valleys with a barrier of under 15 meV between them count as one.", "The highest power factor is sought among the dopings of 10¹⁷ to 10²¹ per cm³ that give the coefficient the carriers' own sign, and leave the Fermi level within 0.5 eV of the gap. At 300, 600 and 900 K it is still rising at one of those limits."]}, "run_times": {"this_property": ["r²SCAN+SOC single point with band energies, 6 runs (12 atoms, 60 k-points): from 6 s (bands at 24 k-points) to 46 s (bands at 105 k-points) on 16 vCPUs, summing to 2.0 min.", "Gaussian-process model of a hybrid's correction to the bands, 3 runs: 2 s each on 4 vCPUs (AMD EPYC), summing to 6 s.", "HSE06+SOC single point with band energies, 2 runs (12 atoms, 36 k-points, light settings): 59 s (bands at 21 k-points) and 82 s (bands at 16 k-points) on 16 vCPUs (Intel Xeon).", "BoltzTraP2, band interpolation and Boltzmann transport (12 atoms, 7 bands, 299 irreducible k-points): 6 s on 4 vCPUs (AMD EPYC).", "BoltzTraP2, band interpolation and search for valleys (12 atoms, 7 bands, 299 irreducible k-points): 4 s on 4 vCPUs (AMD EPYC).", "Together these used 70 vCPU-minutes."]}}